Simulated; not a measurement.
{"material": "amorphous SiO₂/largely crystalline HfO₂ with an oxide layer of 75% Ba and 25% Eu", "family": "dipole layers between amorphous silica and largely crystalline hafnia", "design": {"dopant": "Eu", "codopant": "Ba", "share": 75}, "added_cations_1e14_per_cm2": {"Ba": 5.44, "Eu": 1.81}, "method": "Learned potentials made this structure. NEP89 quenched the two films, and PET-MAD relaxed them, and then, with every mass set to 25 u, melted the middle of the stack at 5000 K, held it at 3200 K for 4.5 ps, cooled it to 1400 K in 9 ps and then to 100 K, and relaxed it. r²SCAN in VASP at 420 eV (PAW, Γ point, dipole correction) then relaxed it for up to 12 steps, towards 0.12 eV/Å. Atoms tagged 0 stayed where the potentials put them, and those tagged 2 moved as one body. A threshold shift is the vacuum step of a blank, which is the same stack with a layer of HfO₂, less this stack's. The learned potential is poor for open 4f shells, so it melted Y in place of Eu, and only the DFT relaxation tells the two apart. There Eu is trivalent, with its 4f electrons held in the core, so their levels are left out of the gap. Our DFT code has no PAW file of Eu, Gd or Yb with 4f in the core, so VASP calculated these cells. The undoped ones are our DFT code's.", "check_against_measurements": "This method missed its check: for six elements, differences between mean shifts were 0.32 V off, where 0.25 was allowed and predicting no change gives 0.44. That supports a large change's direction, and not its size. The other quantities are unchecked. No measured shift was compared for Ba. No measured shift was compared for Eu.", "limits": "There is no silicon channel, gate metal or fixed charge, and the layer was put at the interface by hand. The potentials have no explicit long-range electrostatics. PET-MAD's energies favour large dipoles more than r²SCAN's do, so it probably exaggerates differences between layers. The slab's free faces can set its gap. The melt's height is fixed by an assumed volume for each oxide, which the added thickness mostly repeats.", "note": "This is one small glass. Its step scatters from glass to glass by 0.6 to 1.2 V, depending on the layer, so only the mean of many is a prediction. A state's shares are of its weight inside VASP's PAW spheres, and another division would give other shares.", "zero_of_the_shifts": "The blank only adds HfO₂ to HfO₂, which should shift nothing, yet its vacuum step lies 0.26 ± 0.05 V from that of the stack with no layer, for an unknown cause. So the zero of these shifts is unsure by about that much, and those from the blank were mostly more negative than the measured ones.", "threshold_shift_of_all_cells_V": {"mean": -1.198, "standard_error": 0.086, "cells": 127, "mean_from_the_stack_with_no_layer": -0.934}, "r2SCAN": {"vacuum_step_hafnia_less_silica_eV": -1.101, "slab_gap_eV": 4.245, "highest_filled_state_shares": {"Si": 0.0, "O": 0.91, "Hf": 0.07, "Ba": 0.02, "Eu": 0.01}, "lowest_empty_state_shares": {"Si": 0.0, "O": 0.14, "Hf": 0.86, "Ba": 0.0, "Eu": 0.0}, "threshold_shift_V": -0.816, "largest_force_left_eV_per_angstrom": 0.128, "dopants": {"Ba": {"effective_coordination_number": 6.03, "oxygen_bond_angstrom": 2.745, "share_of_its_oxygens_on_Si": 0.55, "share_of_its_oxygens_on_Hf": 0.52}, "Eu": {"effective_coordination_number": 5.74, "oxygen_bond_angstrom": 2.325, "share_of_its_oxygens_on_Si": 0.62, "share_of_its_oxygens_on_Hf": 0.38}}, "Si_O_Si_bridges": 42, "oxygens_on_one_Si": 12, "O_O_bonds": 0}, "structure_from_the_learned_potentials": {"cell_angstrom": [10.5, 10.5, 29.0], "elements": "Si Si O O Si O Si O O O O O Si O O O Si O O O O Si O O Si O O O O O Si O O O O O O Si O O Si O O O Si O O O O O O Si O Si O O O Si O Si Si O Si Si Si Si Si O Si O Si O O O O Hf O Hf O O Hf O O Hf Hf Hf O Hf Hf O Hf O O O O O O O O Hf Hf O O O Hf Hf O Hf O O O O O Hf O O Hf Hf O O O Hf O O O O O Hf O O O Hf Hf O O O O Hf Hf Hf O O O O O Ba O Eu O Ba O O O O Eu Ba Ba Ba O Ba O", "tags": "11101100101010010100111100111001100011101110011100100000011110100000011022212222111112112111122221212221221222112112221111211121112221221121212111111111111111111", "positions_angstrom": [[9.635, 8.737, 10.838], [2.024, 4.724, 10.254], [9.476, 7.556, 9.774], [8.092, 8.083, 7.498], [0.25, 2.904, 8.763], [10.052, 9.472, 14.178], [3.524, 4.917, 7.523], [3.116, 3.634, 6.579], [2.264, 3.613, 11.497], [4.098, 6.416, 5.031], [4.784, 3.717, 11.507], [0.769, 2.7, 5.602], [8.559, 9.181, 13.522], [2.774, 8.664, 6.001], [2.64, 6.227, 7.164], [7.849, 1.664, 9.274], [5.498, 5.743, 5.663], [0.601, 4.249, 9.571], [1.29, 6.825, 5.075], [4.812, 10.078, 5.595], [3.724, 7.907, 9.715], [5.839, 2.875, 10.631], [6.199, 6.642, 10.068], [5.572, 9.363, 9.921], [6.309, 0.128, 5.789], [5.06, 5.32, 7.17], [1.166, 7.323, 13.683], [3.152, 10.202, 10.765], [3.201, 4.608, 9.098], [6.863, 2.955, 7.233], [2.055, 2.389, 6.558], [5.359, 1.962, 9.339], [7.659, 0.043, 13.262], [10.346, 6.828, 7.416], [1.585, 2.335, 8.116], [8.13, 5.674, 8.51], [8.751, 8.356, 12.147], [7.724, 1.63, 12.83], [3.449, 2.143, 13.355], [6.619, 6.899, 5.607], [8.956, 1.13, 10.262], [10.382, 1.713, 9.79], [6.714, 3.999, 9.891], [3.594, 10.123, 8.03], [2.75, 7.057, 5.77], [4.834, 7.81, 12.077], [8.054, 5.49, 11.496], [0.629, 9.081, 11.232], [6.418, 1.572, 5.03], [9.166, 7.465, 5.175], [6.481, 1.897, 11.798], [3.431, 10.082, 6.424], [10.021, 4.987, 5.665], [7.791, 7.989, 5.89], [2.642, 0.963, 6.06], [6.151, 4.342, 5.056], [6.517, 0.387, 7.374], [5.225, 7.838, 10.491], [8.914, 10.047, 10.212], [3.95, 9.595, 9.525], [3.55, 3.566, 12.58], [9.66, 3.036, 7.585], [7.396, 5.469, 10.038], [9.029, 7.041, 8.337], [10.364, 6.546, 5.805], [6.956, 3.012, 5.599], [6.589, 1.735, 8.26], [8.534, 3.008, 5.203], [9.867, 3.431, 6.01], [0.567, 3.964, 15.936], [1.054, 8.705, 14.51], [7.341, 9.453, 5.337], [5.902, 7.399, 23.964], [8.294, 9.148, 21.957], [3.094, 0.398, 23.911], [5.516, 3.783, 18.612], [5.573, 2.149, 22.153], [9.711, 0.395, 22.442], [5.902, 0.399, 23.964], [3.045, 9.15, 21.954], [0.457, 7.158, 17.533], [4.164, 2.215, 18.335], [1.691, 4.036, 19.775], [2.684, 2.204, 19.737], [0.427, 3.921, 17.881], [7.046, 9.148, 23.541], [7.583, 8.257, 14.408], [8.374, 2.301, 19.753], [4.46, 7.399, 22.437], [6.609, 9.472, 18.937], [2.838, 9.215, 19.881], [5.977, 3.677, 16.704], [5.472, 0.703, 16.353], [5.573, 5.648, 22.152], [3.044, 2.15, 21.955], [0.652, 0.395, 23.967], [3.044, 5.652, 21.955], [1.717, 0.34, 19.686], [8.342, 3.899, 23.916], [8.542, 5.647, 19.882], [1.798, 5.646, 23.542], [5.902, 3.9, 23.966], [0.323, 9.147, 22.154], [4.069, 9.145, 18.223], [7.047, 5.648, 23.542], [1.797, 2.146, 23.542], [1.667, 2.337, 17.912], [7.047, 2.147, 23.542], [0.652, 3.896, 23.97], [3.093, 3.898, 23.91], [7.123, 7.091, 19.607], [4.156, 7.434, 20.304], [8.294, 2.15, 21.958], [5.473, 7.58, 18.578], [2.233, 9.628, 13.835], [3.094, 7.399, 23.913], [9.71, 7.396, 22.442], [4.461, 3.899, 22.438], [4.262, 0.397, 20.268], [9.571, 3.854, 20.352], [9.425, 8.576, 18.131], [2.872, 5.688, 19.636], [0.322, 5.646, 22.155], [9.243, 2.563, 17.932], [1.219, 8.578, 16.143], [9.532, 7.392, 20.427], [0.322, 2.147, 22.157], [5.23, 0.393, 18.327], [4.178, 3.924, 20.283], [1.692, 7.652, 19.253], [0.654, 7.396, 23.967], [1.799, 9.145, 23.541], [9.71, 3.896, 22.443], [1.826, 5.606, 17.74], [8.343, 7.399, 23.917], [8.343, 0.397, 23.915], [9.568, 7.024, 15.995], [8.355, 8.968, 19.825], [4.462, 0.4, 22.439], [8.119, 8.399, 16.392], [5.572, 9.149, 22.151], [9.117, 0.386, 20.129], [8.294, 5.65, 21.957], [4.563, 5.674, 18.388], [7.744, 2.532, 14.139], [6.167, 5.897, 13.286], [7.162, 4.137, 19.652], [7.378, 1.937, 16.335], [3.718, 4.765, 13.624], [4.782, 10.307, 13.991], [9.012, 1.699, 11.813], [8.288, 10.39, 16.36], [6.383, 7.58, 16.829], [9.731, 5.638, 18.284], [2.401, 7.971, 11.81], [1.412, 1.004, 12.041], [10.23, 5.302, 13.983], [0.23, 0.329, 17.428], [1.863, 6.114, 10.973], [3.298, 3.417, 15.901], [6.719, 1.795, 18.691]]}, "structure_after_r2SCAN": {"cell_angstrom": [10.5, 10.5, 29.0], "elements": "Si Si O O Si O Si O O O O O Si O O O Si O O O O Si O O Si O O O O O Si O O O O O O Si O O Si O O O Si O O O O O O Si O Si O O O Si O Si Si O Si Si Si Si Si O Si O Si O O O O Hf O Hf O O Hf O O Hf Hf Hf O Hf Hf O Hf O O O O O O O O Hf Hf O O O Hf Hf O Hf O O O O O Hf O O Hf Hf O O O Hf O O O O O Hf O O O Hf Hf O O O O Hf Hf Hf O O O O O Ba O Eu O Ba O O O O Eu Ba Ba Ba O Ba O", "tags": "11101100101010010100111100111001100011101110011100100000011110100000011022212222111112112111122221212221221222112112221111211121112221221121212111111111111111111", "positions_angstrom": [[9.638, 8.776, 10.809], [1.926, 4.743, 10.172], [9.461, 7.592, 9.759], [8.092, 8.083, 7.498], [0.24, 2.882, 8.746], [9.962, 9.591, 14.072], [3.524, 4.917, 7.523], [3.116, 3.634, 6.579], [2.145, 3.623, 11.384], [4.098, 6.416, 5.031], [4.675, 3.737, 11.398], [0.769, 2.7, 5.602], [8.452, 9.295, 13.434], [2.774, 8.664, 6.001], [2.64, 6.227, 7.164], [7.849, 1.691, 9.24], [5.498, 5.743, 5.663], [0.507, 4.264, 9.504], [1.29, 6.825, 5.075], [4.812, 10.078, 5.595], [3.723, 7.941, 9.686], [5.74, 2.92, 10.539], [6.174, 6.651, 9.956], [5.583, 9.366, 9.935], [6.309, 0.128, 5.789], [5.06, 5.32, 7.17], [0.94, 7.313, 13.518], [3.228, 10.267, 10.795], [3.154, 4.618, 9.082], [6.863, 2.955, 7.233], [2.055, 2.389, 6.558], [5.306, 1.982, 9.256], [7.681, 0.208, 13.088], [10.346, 6.828, 7.416], [1.585, 2.335, 8.116], [8.13, 5.674, 8.51], [8.79, 8.381, 12.133], [7.657, 1.779, 12.647], [3.327, 2.234, 13.246], [6.619, 6.899, 5.607], [8.955, 1.167, 10.216], [10.406, 1.652, 9.734], [6.678, 4.016, 9.857], [3.594, 10.123, 8.03], [2.75, 7.057, 5.77], [4.826, 7.76, 12.041], [8.013, 5.523, 11.468], [0.65, 9.146, 11.098], [6.418, 1.572, 5.03], [9.166, 7.465, 5.175], [6.37, 1.884, 11.653], [3.431, 10.082, 6.424], [10.021, 4.987, 5.665], [7.791, 7.989, 5.89], [2.642, 0.963, 6.06], [6.151, 4.342, 5.056], [6.517, 0.387, 7.374], [5.225, 7.819, 10.463], [8.86, 10.091, 10.26], [3.968, 9.623, 9.529], [3.434, 3.632, 12.441], [9.66, 3.036, 7.585], [7.353, 5.488, 10.013], [9.029, 7.041, 8.337], [10.364, 6.546, 5.805], [6.956, 3.012, 5.599], [6.589, 1.735, 8.26], [8.534, 3.008, 5.203], [9.867, 3.431, 6.01], [0.031, 3.913, 15.465], [0.896, 8.691, 14.347], [7.341, 9.453, 5.337], [5.389, 7.308, 23.411], [7.782, 9.057, 21.404], [2.582, 0.307, 23.358], [5.021, 3.654, 18.142], [5.06, 2.058, 21.6], [9.198, 0.304, 21.889], [5.389, 0.308, 23.411], [2.532, 9.059, 21.401], [-0.058, 7.099, 17.134], [3.689, 2.09, 17.796], [1.214, 3.958, 19.287], [2.206, 2.128, 19.2], [-0.102, 3.858, 17.387], [6.533, 9.057, 22.988], [7.26, 8.446, 14.124], [7.878, 2.221, 19.271], [3.947, 7.308, 21.884], [6.283, 9.304, 18.055], [2.407, 9.115, 19.339], [5.552, 3.701, 16.263], [5.147, 0.613, 15.871], [5.06, 5.557, 21.599], [2.531, 2.059, 21.402], [0.14, 0.304, 23.414], [2.531, 5.561, 21.402], [1.304, 0.242, 19.133], [7.83, 3.809, 23.363], [8.002, 5.557, 19.349], [1.285, 5.555, 22.989], [5.389, 3.809, 23.413], [-0.19, 9.056, 21.601], [3.651, 9.03, 17.69], [6.534, 5.557, 22.989], [1.285, 2.055, 22.989], [1.178, 2.304, 17.428], [6.534, 2.057, 22.989], [0.139, 3.806, 23.417], [2.58, 3.807, 23.357], [6.613, 7.011, 18.996], [3.714, 7.34, 19.752], [7.781, 2.059, 21.405], [4.953, 7.416, 17.952], [2.129, 9.572, 13.728], [2.581, 7.308, 23.36], [9.197, 7.305, 21.889], [3.948, 3.809, 21.885], [3.84, 0.25, 19.736], [9.063, 3.786, 19.82], [9.011, 8.574, 17.722], [2.348, 5.618, 19.13], [-0.191, 5.556, 21.602], [8.756, 2.484, 17.47], [0.947, 8.47, 15.963], [8.988, 7.294, 19.885], [-0.191, 2.056, 21.604], [4.789, 0.286, 17.762], [3.688, 3.808, 19.76], [1.235, 7.517, 18.854], [0.141, 7.305, 23.414], [1.286, 9.054, 22.988], [9.197, 3.805, 21.89], [1.291, 5.53, 17.269], [7.83, 7.308, 23.364], [7.83, 0.306, 23.362], [9.056, 7.13, 15.614], [7.846, 8.888, 19.318], [3.949, 0.309, 21.886], [7.571, 8.43, 16.136], [5.06, 9.058, 21.598], [8.592, 0.299, 19.627], [7.781, 5.56, 21.404], [4.025, 5.544, 17.848], [7.588, 2.778, 13.87], [5.936, 5.949, 13.698], [6.657, 4.036, 19.165], [7.027, 1.962, 15.918], [3.531, 4.895, 13.419], [4.747, 10.341, 13.407], [8.972, 1.909, 11.687], [7.934, 10.363, 15.917], [5.842, 7.324, 16.18], [9.183, 5.545, 17.76], [2.38, 7.929, 11.792], [1.333, 1.01, 12.027], [9.838, 5.386, 13.36], [-0.197, 0.272, 16.9], [1.702, 6.128, 10.87], [2.778, 3.608, 15.581], [6.211, 1.699, 18.264]]}, "run_times": ["melt and quench of 2 cells with the learned potential PET-MAD, 64 runs (161 atoms): 1,944 to 5,264 s each on 4 vCPUs (AMD EPYC, Intel Xeon).", "r²SCAN relaxation in VASP, 128 runs (161 atoms): 1,142 to 6,429 s each on 16 vCPUs (AMD EPYC, Intel Xeon).", "HSE06 single point in VASP, 4 runs (161 atoms): 1,401 to 2,580 s each on 16 vCPUs (AMD EPYC)."]}